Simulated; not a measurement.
{"material": "amorphous Al₁O₁.₂₉N₀.₁₄ on monolayer WSe₂", "family": "amorphous insulators on monolayer channels", "design": {"channel": "WSe2", "host": "Al", "guest": null, "share": 0.5, "nitrogen": 0.1}, "what": "one periodic stack of amorphous Al₁O₁.₂₉N₀.₁₄ and monolayer WSe₂, with two interfaces", "formula": "Al61W12H8N9O82Se24", "method": "A stack is periodic, with one perfect trigonal prismatic sheet of 12 formula units between the two faces of a film of the insulator. The film was melted and quenched alone by the learned potential PET-MAD, with every mass set to 25 u, and four hydrogens on each face, which extra anions balance (two H₂O in an oxide). Restraints kept it within 21 Å, the anions apart, and each hydrogen on an anion near its face. That potential, with D3's dispersion, laid the sheet on the film and set the stack's height. Then r²SCAN+rVV10 relaxed its atoms for up to about eight steps at Γ, and r²SCAN at one other k-point lined up the sheet and the film's middle by the potentials at their atoms. The insulator's edges are medians over 6 cells of the glass alone, which PET-MAD quenched and r²SCAN relaxed. They are from PBE0 with 1/ε∞ of exact exchange, in one snapshot of PET-MAD's zero-point and 300 K vibrations. The sheet is cut from the 2H crystal, as r²SCAN+rVV10 relaxes that. Its edges are the free sheet's in HSE06, each moved as spin–orbit coupling moves r²SCAN's. The code is our DFT code, but for the crystal, the spin–orbit shifts and the glass's ε∞, which are VASP's.", "check_against_measurements": {"summary": "This method failed its check, against 20 barriers for holes by photoemission on MoS₂ and WS₂ of one or more layers. A change of insulator was 1.31 eV off (root mean square), where 0.5 was allowed and predicting no change gives 1.28. The values were 1.0 eV off, and the worst, one each of TiO₂ and ZnO, 2.5 eV. Three changes of channel on silica were 0.95 eV off, against 0.57. Six conduction edges by internal photoemission were from 0.4 eV too low to 1.4 eV too high. These figures are from before hydrogen was tethered to the anions in the melt. The channel's gap, which the barrier for electrons subtracts, is unchecked, as are the density, the permittivity and the bonds.", "properties": {}}, "caveats": ["The barriers rest on the dipoles of the film's faces, which the potential and the assumed amount of hydrogen set, and the standard errors leave that out. The potential feels no long-range field, and nothing keeps a film unpolarised. So a stack's barriers are for the film's middle, between faces whose own can differ by 2 eV. An insulator that is grown on a sheet may meet it quite differently, and its screening of the sheet's gap isn't included.", "A stack has a gap if r²SCAN gives it over 0.3 eV at its one k-point. The others are averaged in, and the mean is unsound if they are the majority.", "By our own rule, a cell is partly crystallised if its cations' strongest Bragg peak is over half a perfect crystal's. Glassy ones have 0.15 to 0.4 of it, and some lie between.", "The hybrid's gaps of these glasses can miss those of real films by about 2 eV either way. Silica's is 9.9 eV against a measured 8.9 (Afanas'ev and Stesmans, 2000).", "The quick quench leaves defects in some films, such as molecules of water, or silicon with under four anions."], "this_stack": {"electron_barrier_ev": 0.775, "hole_barrier_ev": 3.942, "r2scan_gap_at_one_k_point_ev": 2.268}, "mean_of_all_stacks": {"electron_barrier_ev": 1.203, "hole_barrier_ev": 3.514, "percent_with_a_gap": 100.0}, "partly_crystallised": false, "strongest_bragg_peak_of_the_cations": 0.197, "closest_pair_across_without_hydrogen": {"atoms": "Se–O", "angstrom": 2.87}, "hydrogens_on_no_anion": 0, "quench_ps": 13.8, "structure_from_learned_potential": {"lattice_angstrom": [[11.424, 0.0, 0.0], [-5.712, 9.894, 0.0], [0.0, 0.0, 25.66]], "sites_fractional": [["W", 0.1634, 0.6656, 0.0617], ["Se", 0.829, 0.3327, 0.9953], ["Se", 0.8297, 0.3321, 0.1256], ["W", 0.3303, 0.9997, 0.0611], ["Se", 0.9971, 0.6655, 0.9967], ["Se", 0.9954, 0.6655, 0.126], ["W", 0.1639, 0.1663, 0.0599], ["Se", 0.8301, 0.832, 0.9959], ["Se", 0.8299, 0.8335, 0.1254], ["W", 0.3313, 0.4995, 0.0616], ["Se", 0.9967, 0.1663, 0.995], ["Se", 0.9965, 0.1681, 0.1229], ["W", 0.497, 0.8329, 0.0617], ["Se", 0.1657, 0.4998, 0.9972], ["Se", 0.1622, 0.4979, 0.1259], ["W", 0.4963, 0.3309, 0.0603], ["Se", 0.1634, 0.9984, 0.996], ["Se", 0.1627, 0.0004, 0.1255], ["W", 0.6633, 0.666, 0.061], ["Se", 0.3307, 0.3336, 0.9958], ["Se", 0.3305, 0.331, 0.1253], ["W", 0.8294, 0.9993, 0.0601], ["Se", 0.4968, 0.6664, 0.9967], ["Se", 0.4979, 0.6661, 0.1265], ["W", 0.6625, 0.1656, 0.0607], ["Se", 0.3301, 0.8318, 0.9968], ["Se", 0.3299, 0.8331, 0.1263], ["W", 0.8294, 0.4983, 0.0609], ["Se", 0.4964, 0.1646, 0.9956], ["Se", 0.4968, 0.1661, 0.126], ["W", 0.9966, 0.8327, 0.061], ["Se", 0.6634, 0.4991, 0.996], ["Se", 0.6618, 0.4974, 0.1251], ["W", 0.9961, 0.3338, 0.0599], ["Se", 0.6619, 0.9984, 0.9959], ["Se", 0.6649, 0.0003, 0.1259], ["Al", 0.4602, 0.5686, 0.7937], ["O", 0.1833, 0.3126, 0.2358], ["O", 0.5511, 0.1996, 0.4307], ["O", 0.2456, 0.3422, 0.3447], ["O", 0.9714, 0.0575, 0.2212], ["Al", 0.838, 0.6169, 0.3769], ["Al", 0.4153, 0.0305, 0.4547], ["Al", 0.3954, 0.4781, 0.5868], ["Al", 0.7235, 0.3749, 0.7185], ["N", 0.2899, 0.7224, 0.353], ["O", 0.0878, 0.4748, 0.2934], ["Al", 0.8615, 0.8436, 0.46], ["O", 0.7922, 0.961, 0.4595], ["O", 0.7648, 0.4782, 0.4176], ["O", 0.2664, 0.1582, 0.7513], ["Al", 0.3722, 0.6178, 0.6874], ["O", 0.5796, 0.2165, 0.5565], ["N", 0.9752, 0.3001, 0.6318], ["Al", 0.609, 0.5791, 0.6797], ["O", 0.5587, 0.2308, 0.7478], ["O", 0.7729, 0.3273, 0.3235], ["Al", 0.6226, 0.9971, 0.3342], ["Al", 0.9712, 0.4342, 0.4549], ["N", 0.4971, 0.0497, 0.3209], ["O", 0.1044, 0.7765, 0.5447], ["O", 0.3606, 0.3049, 0.5651], ["Al", 0.3836, 0.2826, 0.5], ["Al", 0.559, 0.5965, 0.4796], ["N", 0.9992, 0.9372, 0.7147], ["O", 0.2143, 0.4174, 0.5876], ["Al", 0.5956, 0.239, 0.308], ["O", 0.5646, 0.8524, 0.3741], ["Al", 0.0407, 0.9129, 0.3566], ["O", 0.2525, 0.7971, 0.2603], ["Al", 0.5642, 0.1896, 0.6243], ["O", 0.3072, 0.7615, 0.8217], ["Al", 0.7449, 0.2599, 0.54], ["Al", 0.1907, 0.3287, 0.4123], ["O", 0.124, 0.0631, 0.3886], ["O", 0.7906, 0.459, 0.7893], ["Al", 0.6262, 0.1569, 0.789], ["O", 0.543, 0.75, 0.809], ["O", 0.9812, 0.196, 0.3168], ["O", 0.6576, 0.1802, 0.8543], ["O", 0.3877, 0.766, 0.7153], ["O", 0.4212, 0.1905, 0.6533], ["Al", 0.1323, 0.3422, 0.2945], ["Al", 0.1986, 0.5951, 0.8323], ["O", 0.0686, 0.621, 0.4469], ["O", 0.4955, 0.4754, 0.2657], ["O", 0.5387, 0.4894, 0.8195], ["Al", 0.4129, 0.6753, 0.3857], ["O", 0.7844, 0.63, 0.2261], ["O", 0.9248, 0.8975, 0.3049], ["O", 0.7151, 0.3147, 0.6532], ["O", 0.9019, 0.1528, 0.8427], ["Al", 0.2875, 0.1797, 0.6134], ["O", 0.4912, 0.5949, 0.7233], ["N", 0.5556, 0.0295, 0.6544], ["N", 0.7665, 0.9661, 0.7532], ["O", 0.0579, 0.7684, 0.6578], ["O", 0.9057, 0.4845, 0.7017], ["Al", 0.9012, 0.0384, 0.2812], ["O", 0.1775, 0.2087, 0.6575], ["O", 0.7618, 0.7093, 0.7838], ["O", 0.0134, 0.206, 0.4273], ["Al", 0.3928, 0.1456, 0.7209], ["Al", 0.1679, 0.0817, 0.4528], ["O", 0.3518, 0.6185, 0.2528], ["Al", 0.9247, 0.801, 0.6485], ["O", 0.4167, 0.5404, 0.5221], ["O", 0.9832, 0.3912, 0.3879], ["O", 0.7296, 0.6956, 0.4818], ["O", 0.9139, 0.7893, 0.4007], ["O", 0.7615, 0.7416, 0.6752], ["O", 0.0679, 0.4947, 0.7846], ["O", 0.2846, 0.686, 0.521], ["Al", 0.6142, 0.8826, 0.4422], ["Al", 0.1229, 0.8559, 0.7185], ["O", 0.5539, 0.9955, 0.4598], ["Al", 0.3289, 0.8983, 0.3205], ["O", 0.0786, 0.5572, 0.6139], ["O", 0.0512, 0.2266, 0.7505], ["Al", 0.9156, 0.2162, 0.3764], ["O", 0.4026, 0.6353, 0.6213], ["O", 0.0919, 0.4363, 0.5023], ["O", 0.5289, 0.5008, 0.6246], ["O", 0.6564, 0.4862, 0.7183], ["Al", 0.9608, 0.5582, 0.7641], ["O", 0.8795, 0.4063, 0.5659], ["Al", 0.9394, 0.4516, 0.3313], ["O", 0.1717, 0.8732, 0.3483], ["Al", 0.6586, 0.4855, 0.2572], ["O", 0.242, 0.2617, 0.4628], ["O", 0.1139, 0.5541, 0.8903], ["Al", 0.0634, 0.9126, 0.5519], ["O", 0.9848, 0.6176, 0.3501], ["O", 0.2204, 0.4625, 0.6989], ["Al", 0.1225, 0.128, 0.7202], ["Al", 0.5934, 0.3675, 0.4153], ["Al", 0.4962, 0.6291, 0.2759], ["O", 0.2845, 0.5023, 0.8051], ["Al", 0.2725, 0.5369, 0.4925], ["Al", 0.8939, 0.1364, 0.6004], ["O", 0.1997, 0.0255, 0.5863], ["O", 0.0303, 0.9468, 0.4871], ["O", 0.5161, 0.4208, 0.4633], ["Al", 0.6821, 0.0435, 0.7065], ["Al", 0.1464, 0.7244, 0.3869], ["Al", 0.9387, 0.8232, 0.7822], ["O", 0.274, 0.5071, 0.4251], ["Al", 0.1797, 0.7422, 0.4924], ["O", 0.5133, 0.3344, 0.3531], ["O", 0.9171, 0.8441, 0.5867], ["O", 0.7393, 0.6021, 0.322], ["O", 0.7745, 0.2017, 0.7472], ["O", 0.326, 0.1077, 0.4805], ["O", 0.7422, 0.112, 0.3817], ["O", 0.7313, 0.9925, 0.2871], ["Al", 0.6823, 0.5282, 0.7859], ["O", 0.7488, 0.1203, 0.5667], ["Al", 0.2376, 0.6413, 0.2877], ["Al", 0.8805, 0.143, 0.776], ["O", 0.2997, 0.9587, 0.7108], ["O", 0.3077, 0.8118, 0.617], ["Al", 0.1484, 0.4076, 0.7609], ["Al", 0.9028, 0.1393, 0.4852], ["N", 0.0343, 0.7411, 0.7714], ["Al", 0.6789, 0.1593, 0.4354], ["O", 0.6044, 0.3181, 0.2502], ["O", 0.2691, 0.8659, 0.4446], ["Al", 0.4254, 0.4144, 0.3296], ["Al", 0.3908, 0.8975, 0.675], ["Al", 0.0545, 0.42, 0.5713], ["Al", 0.1316, 0.7247, 0.6071], ["O", 0.9804, 0.142, 0.543], ["O", 0.5511, 0.8578, 0.5586], ["O", 0.6582, 0.7641, 0.264], ["O", 0.8921, 0.9078, 0.8338], ["Al", 0.641, 0.9786, 0.6038], ["Al", 0.4433, 0.8222, 0.7827], ["Al", 0.8988, 0.4119, 0.639], ["Al", 0.7203, 0.8352, 0.8021], ["Al", 0.1431, 0.3426, 0.6477], ["O", 0.5073, 0.7052, 0.448], ["Al", 0.7991, 0.7386, 0.276], ["O", 0.4665, 0.5853, 0.3448], ["O", 0.5451, 0.9908, 0.7659], ["N", 0.7823, 0.0061, 0.6492], ["Al", 0.3923, 0.7459, 0.5769], ["N", 0.8242, 0.2585, 0.4753], ["Al", 0.8204, 0.9132, 0.696], ["H", 0.0564, 0.1405, 0.2162], ["H", 0.2564, 0.388, 0.2182], ["H", 0.6795, 0.8671, 0.2725], ["H", 0.2842, 0.8222, 0.2248], ["H", 0.839, 0.1674, 0.8631], ["H", 0.1388, 0.6295, 0.9131], ["H", 0.6897, 0.2699, 0.8676], ["H", 0.9307, 0.0013, 0.8457]]}, "structure_after_r2scan": {"lattice_angstrom": [[11.424, 0.0, 0.0], [-5.712, 9.894, 0.0], [0.0, 0.0, 25.66]], "sites_fractional": [["W", 0.1762, 0.6691, 0.0557], ["Se", 0.8419, 0.3362, 0.9893], ["Se", 0.8427, 0.3356, 0.12], ["W", 0.3424, 0.0026, 0.0552], ["Se", 0.0092, 0.6698, 0.9909], ["Se", 0.0083, 0.6689, 0.1206], ["W", 0.1764, 0.1698, 0.0543], ["Se", 0.8426, 0.8354, 0.9899], ["Se", 0.8423, 0.8366, 0.1205], ["W", 0.3437, 0.5027, 0.0559], ["Se", 0.0092, 0.1696, 0.9891], ["Se", 0.0096, 0.1717, 0.1178], ["W", 0.5097, 0.8361, 0.0557], ["Se", 0.1792, 0.5035, 0.9909], ["Se", 0.1753, 0.5016, 0.1206], ["W", 0.5091, 0.335, 0.0546], ["Se", 0.1757, 0.002, 0.9899], ["Se", 0.1758, 0.0038, 0.1202], ["W", 0.6766, 0.6692, 0.0553], ["Se", 0.3432, 0.3371, 0.9897], ["Se", 0.3431, 0.3347, 0.12], ["W", 0.8425, 0.0023, 0.0546], ["Se", 0.5096, 0.6695, 0.9906], ["Se", 0.5106, 0.6695, 0.1209], ["W", 0.6759, 0.1691, 0.0548], ["Se", 0.3427, 0.8354, 0.9905], ["Se", 0.3426, 0.8364, 0.1207], ["W", 0.8418, 0.5019, 0.0552], ["Se", 0.5088, 0.1682, 0.9896], ["Se", 0.5096, 0.1693, 0.1201], ["W", 0.0089, 0.8365, 0.0555], ["Se", 0.676, 0.5026, 0.9898], ["Se", 0.6744, 0.5006, 0.1198], ["W", 0.0094, 0.3374, 0.0541], ["Se", 0.6751, 0.0017, 0.9899], ["Se", 0.6774, 0.0035, 0.1204], ["Al", 0.458, 0.5692, 0.7969], ["O", 0.1821, 0.3073, 0.2364], ["O", 0.5493, 0.2007, 0.432], ["O", 0.2423, 0.3432, 0.3455], ["O", 0.9605, 0.0548, 0.22], ["Al", 0.8344, 0.6163, 0.3773], ["Al", 0.4143, 0.0323, 0.4564], ["Al", 0.3929, 0.4786, 0.5886], ["Al", 0.7208, 0.3753, 0.7205], ["N", 0.2862, 0.7211, 0.3538], ["O", 0.0844, 0.4736, 0.2935], ["Al", 0.8593, 0.8432, 0.4606], ["O", 0.79, 0.9603, 0.4602], ["O", 0.7616, 0.4785, 0.4185], ["O", 0.2654, 0.1594, 0.7522], ["Al", 0.3708, 0.6168, 0.6893], ["O", 0.5767, 0.2149, 0.5584], ["N", 0.9729, 0.2988, 0.6338], ["Al", 0.6064, 0.5794, 0.6825], ["O", 0.5564, 0.2293, 0.7493], ["O", 0.7709, 0.3222, 0.3248], ["Al", 0.6202, 0.9964, 0.3355], ["Al", 0.9695, 0.4332, 0.4556], ["N", 0.4948, 0.0489, 0.3226], ["O", 0.1016, 0.7756, 0.546], ["O", 0.3592, 0.3061, 0.5661], ["Al", 0.3798, 0.284, 0.5008], ["Al", 0.5568, 0.5975, 0.4809], ["N", 0.9974, 0.9361, 0.7159], ["O", 0.2118, 0.4166, 0.5892], ["Al", 0.5942, 0.2361, 0.3082], ["O", 0.5602, 0.8522, 0.3757], ["Al", 0.0377, 0.9129, 0.3569], ["O", 0.249, 0.7976, 0.2619], ["Al", 0.5618, 0.188, 0.626], ["O", 0.3049, 0.7603, 0.8235], ["Al", 0.7421, 0.2589, 0.5413], ["Al", 0.1872, 0.3293, 0.4128], ["O", 0.1207, 0.0629, 0.3893], ["O", 0.7879, 0.4578, 0.7904], ["Al", 0.6236, 0.1556, 0.791], ["O", 0.5421, 0.7508, 0.8115], ["O", 0.9792, 0.196, 0.3168], ["O", 0.6514, 0.1705, 0.8563], ["O", 0.385, 0.7645, 0.7172], ["O", 0.4183, 0.1889, 0.6547], ["Al", 0.1307, 0.3415, 0.2937], ["Al", 0.1923, 0.5947, 0.8331], ["O", 0.0671, 0.6209, 0.4477], ["O", 0.4921, 0.4751, 0.2667], ["O", 0.5361, 0.4887, 0.8215], ["Al", 0.4096, 0.6753, 0.3866], ["O", 0.7794, 0.6285, 0.2262], ["O", 0.9232, 0.8976, 0.3049], ["O", 0.7116, 0.3133, 0.6554], ["O", 0.908, 0.1569, 0.8444], ["Al", 0.2867, 0.1802, 0.6143], ["O", 0.4901, 0.5966, 0.7261], ["N", 0.5532, 0.0285, 0.6564], ["N", 0.7654, 0.9666, 0.7555], ["O", 0.0556, 0.7683, 0.659], ["O", 0.902, 0.4859, 0.7027], ["Al", 0.8984, 0.0384, 0.281], ["O", 0.1755, 0.207, 0.6584], ["O", 0.7605, 0.7094, 0.7864], ["O", 0.0097, 0.2067, 0.4279], ["Al", 0.3908, 0.1448, 0.7224], ["Al", 0.1658, 0.0817, 0.4533], ["O", 0.3497, 0.6197, 0.2539], ["Al", 0.9223, 0.8008, 0.6499], ["O", 0.4151, 0.5415, 0.5239], ["O", 0.9809, 0.3911, 0.3886], ["O", 0.7274, 0.6962, 0.4836], ["O", 0.911, 0.7887, 0.4015], ["O", 0.7594, 0.7408, 0.677], ["O", 0.0674, 0.4946, 0.783], ["O", 0.2814, 0.6851, 0.5228], ["Al", 0.6113, 0.883, 0.4432], ["Al", 0.12, 0.8547, 0.72], ["O", 0.5532, 0.9974, 0.4615], ["Al", 0.3264, 0.8979, 0.3222], ["O", 0.0761, 0.5566, 0.6153], ["O", 0.0498, 0.2256, 0.7517], ["Al", 0.9127, 0.2158, 0.376], ["O", 0.3999, 0.6358, 0.6231], ["O", 0.0893, 0.4363, 0.5039], ["O", 0.5216, 0.4978, 0.6284], ["O", 0.6525, 0.4854, 0.7207], ["Al", 0.9583, 0.5574, 0.7655], ["O", 0.8763, 0.4035, 0.5683], ["Al", 0.9367, 0.4497, 0.3312], ["O", 0.1679, 0.8714, 0.3501], ["Al", 0.6542, 0.4843, 0.2569], ["O", 0.2377, 0.2618, 0.4638], ["O", 0.0881, 0.5466, 0.8859], ["Al", 0.061, 0.912, 0.5528], ["O", 0.9803, 0.6148, 0.3508], ["O", 0.221, 0.4602, 0.7005], ["Al", 0.1207, 0.1271, 0.7215], ["Al", 0.5902, 0.3682, 0.4163], ["Al", 0.4934, 0.6291, 0.2764], ["O", 0.2818, 0.5023, 0.8073], ["Al", 0.2702, 0.5364, 0.4941], ["Al", 0.8916, 0.135, 0.602], ["O", 0.1981, 0.0268, 0.5864], ["O", 0.0283, 0.9461, 0.4879], ["O", 0.5127, 0.4217, 0.4644], ["Al", 0.6794, 0.042, 0.7087], ["Al", 0.141, 0.7204, 0.3869], ["Al", 0.9377, 0.8223, 0.7852], ["O", 0.2709, 0.5072, 0.4267], ["Al", 0.1779, 0.7428, 0.4934], ["O", 0.5088, 0.3347, 0.3547], ["O", 0.9155, 0.8447, 0.5883], ["O", 0.7372, 0.6022, 0.3225], ["O", 0.7724, 0.201, 0.7493], ["O", 0.3245, 0.1102, 0.4812], ["O", 0.7402, 0.11, 0.3835], ["O", 0.7289, 0.9912, 0.2891], ["Al", 0.68, 0.5276, 0.7884], ["O", 0.7464, 0.1206, 0.5692], ["Al", 0.234, 0.6409, 0.2879], ["Al", 0.8794, 0.1439, 0.7784], ["O", 0.297, 0.9577, 0.7124], ["O", 0.305, 0.8117, 0.6187], ["Al", 0.1479, 0.4062, 0.7625], ["Al", 0.9009, 0.1393, 0.4856], ["N", 0.0321, 0.7402, 0.7727], ["Al", 0.6769, 0.1604, 0.4359], ["O", 0.601, 0.3171, 0.2516], ["O", 0.2695, 0.8685, 0.4473], ["Al", 0.4224, 0.4148, 0.3304], ["Al", 0.3881, 0.8961, 0.677], ["Al", 0.0513, 0.4187, 0.5728], ["Al", 0.129, 0.7238, 0.6083], ["O", 0.9769, 0.1422, 0.544], ["O", 0.5485, 0.8574, 0.5605], ["O", 0.6555, 0.7638, 0.2648], ["O", 0.8924, 0.9086, 0.8356], ["Al", 0.6389, 0.978, 0.6057], ["Al", 0.4416, 0.8219, 0.785], ["Al", 0.8959, 0.4106, 0.6408], ["Al", 0.7196, 0.8361, 0.8048], ["Al", 0.141, 0.3411, 0.6494], ["O", 0.5045, 0.7052, 0.4493], ["Al", 0.7965, 0.738, 0.2759], ["O", 0.4638, 0.5856, 0.3458], ["O", 0.5429, 0.9896, 0.7669], ["N", 0.7793, 0.0047, 0.6513], ["Al", 0.3893, 0.7458, 0.5786], ["N", 0.822, 0.259, 0.4767], ["Al", 0.8187, 0.913, 0.6984], ["H", 0.045, 0.1364, 0.2129], ["H", 0.2574, 0.3757, 0.2172], ["H", 0.677, 0.8661, 0.2739], ["H", 0.2785, 0.8243, 0.2264], ["H", 0.8515, 0.1731, 0.8678], ["H", 0.1031, 0.6125, 0.9122], ["H", 0.674, 0.2516, 0.8752], ["H", 0.9337, 0.0007, 0.8492]]}, "definitions": "The barrier for holes is the channel's valence edge less the insulator's, and that for electrons is the insulator's conduction edge less the channel's. By our own rule, the glass's valence edge passes over one filled level for every 20 anions, which in oxides usually puts it 0.2 to 0.7 eV under the highest, and with nitrogen can put it further. Its conduction edge passes over up to as many empty levels that are spread over fewer than ten atoms.", "run_times": ["r²SCAN and HSE06 on the channel in our DFT code, 2 runs (3 to 12 atoms): 24 to 45 s each on 16 vCPUs (AMD EPYC, Intel Xeon).", "melt, quench and vibrations of the glass with PET-MAD, 6 runs (124 atoms): 1,336 to 3,092 s each on 4 vCPUs (AMD EPYC, Intel Xeon).", "r²SCAN relaxation of the glass in our DFT code, 6 runs (124 atoms): 96 to 401 s each on 16 vCPUs (AMD EPYC, Intel Xeon).", "levels of the glass in our DFT code, once with HSE06 and twice with dielectric-dependent PBE0, 6 runs (124 atoms): 102 to 258 s each on 16 vCPUs (AMD EPYC, Intel Xeon).", "melt and quench of the film with PET-MAD, 16 runs (160 atoms): 1,714 to 3,637 s each on 4 vCPUs (AMD EPYC).", "relaxation of the sheet on the film with PET-MAD and D3, 16 runs (196 atoms): 325 to 859 s each on 4 vCPUs (AMD EPYC, Intel Xeon).", "r²SCAN+rVV10 relaxation of the stack in our DFT code, 16 runs (196 atoms): 58 to 157 s each on 16 vCPUs (AMD EPYC, Intel Xeon)."]}